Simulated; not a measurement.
{"formula": "NiRu2Ir9", "space_group": "P4/mmm", "property": "magnetic ground state among collinear orders", "method": {"name": "r²SCAN", "program": "dft", "known_error": "On metals of V to Ni other than oxides and halides in our tests, it told rightly whether a magnet has a net moment or is an antiferromagnet in 82 of 96, made strong magnets' net moments 14% too large on average, and gave moments to 13 of 22 that have no magnetic order. Its competing phases and elements may have used any of our builds. Put on one zero, their energies agreed within 0.13 meV per atom in nine of ten, but about one magnetic run in fifty ended in another state."}, "notes": ["The moments are spins alone, and a site's is that within a sphere whose radius is about 0.4 of its atom's shortest bond.", "A label such as Ir1 counts that element's sites, in the structure's order.", "The polarisation is averaged over about 0.1 eV.", "Moments that are too large can reverse the polarisation's sign, as they do in iron.", "In our tests r²SCAN made most magnetic metals' net moments too large, a few by over half. A weak moment can be several times too large, and even a large one may not be real."], "caution": "Some of these results are doubtful; see the notes after them.", "values": {"magnetic_order": "ferromagnetic", "kind_of_order_is_decided_in_this_method": false, "net_moment_μB_per_formula_unit": 0.62, "magnetisation_T": 0.044, "site_moments_μB": {"Ni": 0.45, "Ru": -0.06, "Ir1": 0.17, "Ir4": 0.05}, "spin_polarisation_at_fermi_level_percent": 10, "list_of_orders": [{"order": "spins opposed in half of the Ni–Ni pairs at 3.81 Å and none at 11.42 Å (no moment on Ir)", "energy_meV_per_magnetic_atom": -6.0}, {"order": "spins opposed in half of the Ni–Ni pairs at 3.81 Å and all at 11.42 Å (no moment on Ir)", "energy_meV_per_magnetic_atom": -5.7}, {"order": "spins opposed in none of the Ni–Ni pairs at 3.81 Å and all at 11.42 Å (0.6 μB on Ni)", "energy_meV_per_magnetic_atom": -2.7}, {"order": "no moments", "energy_meV_per_magnetic_atom": -2.5}, {"order": "parallel spins (0.6 μB on Ni)", "energy_meV_per_magnetic_atom": 0}]}, "structure": {"cell": {"a": 3.809, "c": 11.442}, "sites": [["Ni", "1a", 0, 0, 0], ["Ru", "2g", 0, 0, 0.3275], ["Ir", "1c", 0.5, 0.5, 0], ["Ir", "2e", 0, 0.5, 0.5], ["Ir", "2h", 0.5, 0.5, 0.3341], ["Ir", "4i", 0, 0.5, 0.166]], "relaxed_in": "r²SCAN", "starting_structure": "a calculated one from the Alexandria database"}, "ground_state": {"method": "r²SCAN", "program": "dft", "energy_above_hull_meV_per_atom": 14}, "notes_on_the_results": {"notes": ["By their coarse meshes of k-points, the list's energies can be several meV off.", "The magnetic order is undecided, since the lowest states are too close to rank with confidence. The values are for one of them. DFT often gives a metal weak moments that the real one lacks, so this one's may not be real.", "This is the lowest state found from ten collinear starts. The list's distances and energies, per Ni, are from rougher runs with fewer k-points, on the structure relaxed from parallel spins. The differences below zero are too small for those runs to tell, and the lowest had no final run.", "Its bands and formation energy have no values with spin–orbit coupling, since the further runs for that didn't find the crystal's magnetic state again."]}}